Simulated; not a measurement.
{"formula": "YZr2Ir2In3", "space_group": "Amm2", "property": "optical response and colour of a metal", "method": {"name": "r²SCAN", "program": "dft", "known_error": "In our tests on 21 metals, its reflectance near 633 nm missed the measured one by 4 percentage points in the median, but by 19 to 28 in copper, TiN and AuAl₂, and in an earlier test by 38 in VN."}, "notes": ["The spectrum is that of independent particles, without local fields or spin–orbit coupling. The free electrons' damping isn't calculated, but taken as 0.1 eV. The transitions between bands are smeared by 0.1 eV, and their lifetimes, which would smooth peaks and dips, are left out.", "A reflectance is a flat surface's at normal incidence, and the colour is that of its mirror reflection in daylight. They and ε are means over polarisations. The film is free-standing and has that mean ε, and the sunlight is AM1.5G. The sphere is far smaller than the wavelength, and a value for a range is a mean over photon energy.", "The lowest plasmon is taken as the first energy at which ε₁ rises through zero with an ε₂ under 2, or under 5 if that zero is sharp. The strongest peak of energy loss can lie far higher. Over 8 eV ε₁ often grazes zero, so the plasmon can be many eV wide, and another zero could have counted. Its energy hasn't been tested against measurement."], "values": {"unscreened_plasma_energy_of_free_electrons_eV": 3.53, "least_unscreened_plasma_energy_over_polarisations_eV": 2.64, "polarisation_of_plasmon_and_onset": "along a", "lowest_plasmon_eV": 14.28, "interband_onset_eV": null, "reflectance_percent": {"450 nm": 51, "550 nm": 54, "633 nm": 55, "650 nm": 55}, "permittivity_at_633_nm": {"ε1": 0.7, "ε2": 22}, "interband_ε2": {"0.5 eV": 68, "0.75 eV": 46, "1 eV": 37, "1.25 eV": 35, "1.5 eV": 31, "2 eV": 22, "3 eV": 16, "5 eV": 9.4}, "colour_CIELAB": {"L*": 79, "a*": -1, "b*": 3, "C*": 3}, "sunlight_absorbed_by_an_opaque_piece_percent": 41, "daylight_through_a_10_nm_film_percent": 21, "width_of_hyperbolic_range_eV": 0.0, "absorption_of_a_small_sphere_in_water_um2_per_um3": {"400 to 700 nm": 14, "700 to 1350 nm": 4.3}, "mean_interband_ε2_from_800_to_2500_nm": 41}, "structure": {"cell": {"a": 3.391, "b": 13.227, "c": 7.499}, "sites": [["Y", "2a", 0, 0, 0], ["Zr", "4d", 0, 0.2131, 0.3677], ["Ir", "4e", 0.5, 0.1732, 0.0836], ["In", "2b", 0.5, 0, 0.3515], ["In", "4e", 0.5, 0.1178, 0.6935]], "relaxed_in": "r²SCAN", "starting_structure": "a calculated one from the Open Quantum Materials Database"}, "ground_state": {"method": "r²SCAN", "program": "dft", "energy_above_hull_meV_per_atom": 39, "magnetic_order": "none"}, "notes_on_the_results": {"notes": ["The free electrons' plasma energy is 3.53 eV (4.5 along a, 2.6 along b and 3.1 along c). The plasmon is given for light polarised along a, where the crystal conducts best. That polarisation's ε₁ first rises through zero at 1.96 eV, but with an ε₂ of 18 that is too damped to count as a plasmon. The lowest zero that is sharp, or has little loss, is the plasmon at 14.28 eV.", "For light polarised along a, the ε₂ of the transitions between bands is already over 1 at 0.3 eV, the lowest energy that is looked at, so no onset is given. A clear window, in which it stays under 1 just above the plasmon, is looked for only where the plasmon lies under 5 eV.", "At 633 nm, depending on the polarisation, it reflects 52% along a, 57% along b and 55% along c, a contrast of 5 points.", "The absorption of a small sphere of it in water has no strong, clear peak between 0.5 and 5 eV, but rises to 56 μm² per μm³ by 5 eV. The sphere's plasmon needs ε₁ near −3.5 and a small ε₂.", "From 0.40 eV to 1.75 eV, ε₁ is negative for one polarisation and positive for another, and that is the widest of several such stretches. But to count as hyperbolic it has to be larger in size than ε₂ in both, and no such range is 0.05 eV wide. Within that stretch it comes nearest at 0.99 eV, where ε is −26 + 33i along a, 5.5 + 44i along b and 21 + 39i along c."]}, "run_times": {"this_property": ["r²SCAN single point with independent-particle optics (8 atoms, 336 k-points, 84-point k-mesh for the optics, 131 bands, k·p interpolation between the k-points): 94 s on 4 vCPUs (AMD EPYC)."]}}